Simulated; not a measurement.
{"formula": "TiAl", "space_group": "P4/mmm", "property": "plasma frequency and Fermi velocity", "method": {"name": "r²SCAN", "program": "The DFT code and BoltzTraP2 26.3.1", "known_error": "In our tests on 28 metals, its plasma frequencies missed the measured ones by 13% in the median and were mostly too high, most of all in the magnets Fe and FeSn, at 1.7 and 2.6 times the measured."}, "notes": ["BoltzTraP2 interpolated the bands from 725 irreducible k-points. The sums over the Fermi surface are at 300 K, without spin–orbit coupling. The plasma frequency is Drude's, unscreened. All electrons are taken to have one mean free path λ, which isn't calculated. Correlations that make electrons heavier are left out.", "These are the figures of the magnetic order that is given, and can change much with that order."], "caution": "The crystal's structure or ground state is in some doubt; see the notes after the results.", "structure": {"cell": {"a": 2.81, "c": 4.075}, "sites": [["Ti", "1a", 0, 0, 0], ["Al", "1d", 0.5, 0.5, 0.5]], "relaxed_in": "r²SCAN", "starting_structure": "a calculated one from the Materials Project"}, "values": {"plasma_frequency_eV": 4.24, "rms_fermi_velocity_1e5_m_per_s": 3.85, "resistivity_times_mean_free_path_1e-16_ohm_m2": 11.1, "lowest_plasma_frequency_eV": 3.68, "highest_plasma_frequency_eV": 4.5, "resistivity_times_mean_free_path_along_best_axis_1e-16_ohm_m2": 10.2, "resistivity_times_mean_free_path_along_worst_axis_1e-16_ohm_m2": 13.8}, "ground_state": {"method": "r²SCAN", "program": "dft", "energy_above_hull_meV_per_atom": 0, "magnetic_order": "antiferromagnetic", "kind_of_order_is_decided_in_this_method": false}, "notes_on_the_results": {"notes": ["The plasma frequency is 4.50 eV in the ab plane and 3.68 along c, with a root mean square of 4.24.", "The resistivity times λ is 10.2 × 10⁻¹⁶ Ω m² in the ab plane and 13.8 along c, with a harmonic mean of 11.1.", "The remaining notes are on the crystal's structure and ground state.", "The magnetic order is undecided, since the lowest states are too close to rank with confidence. Only some starts reach its moments, and DFT often gives such a metal moments that the real one lacks, so this one's may not be real."]}, "run_times": {"this_property": ["r²SCAN single point with band energies, 5 runs (4 atoms, 3,200 k-points, spin-polarised): from 6 s (bands at 278 k-points) to 20 s (bands at 320 k-points) on 16 vCPUs, summing to 55 s.", "BoltzTraP2, band interpolation and Boltzmann transport, 3 runs (4 atoms, 8 bands): from 9 s (114 irreducible k-points) to 16 s (725 irreducible k-points) on 4 vCPUs (Intel Xeon), summing to 36 s.", "Together these used 17 vCPU-minutes."]}}